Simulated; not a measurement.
{"fragment": "SiH3I", "formula": "SiH3I", "face": "C54-TiSi₂(111)", "about": "Part of a network of reactions for the thermal atomic layer deposition of TiSi2 on itself. The slab was cut from the crystal at rev-vdW-DF2's lattice (a = 4.805, b = 8.267, c = 8.541 Å), and is 6.9 Å thick, with its lowest 42% of atoms held and Si outermost. In rev-vdW-DF2 it had the lowest surface energy of 26 endings of 9 low-index faces that aren't polar, each in its smallest cell, at chemical potentials midway between those of the film's equilibria with its two neighbouring solids. In rev-vdW-DF2's tests of this slab with Cl, CO and an adatom, a finer k-mesh than the energies' moved an energy of adsorption by up to 0.01 eV (1.1%), a wider cell (where the site was the same) by 0.006 eV (0.5%), and more held layers by 0.04 eV (3.5%), where the percentages are of those energies' mean size. The film is taken to be this form of the crystal, though it may grow in another, or be amorphous.", "method": "Plane-wave PAW DFT. rev-vdW-DF2 made the structures and vibrations, from starts that learned potentials proposed, and r²SCAN+rVV10, optB88-vdW and RPBE are single points on those structures. optB88-vdW is close kin to rev-vdW-DF2, so their agreement shows little, and RPBE has no dispersion, so it binds large fragments too weakly. A star marks what is adsorbed. Each fragment is alone in its cell on a clean face, where a film that grows is crowded and rough. Energies are electronic, with no zero-point energy unless they say so. The slab is Ti24Si48, with its lowest 30 atoms held, in a cell of 1.36 nm² by 25 Å, with a dipole correction. Its k-mesh is 2×2 shifted for structures and 3×3 for energies, which are extrapolated from a Gaussian smearing of 0.2 eV. Each energy had a search for lower electronic states. rev-vdW-DF2's also tested for a magnet, and the other methods have spin only where it found one. Free molecules and solids were relaxed in rev-vdW-DF2 too, in cells and meshes of their own, and each method has one cutoff for them and the slab. Atoms count as bonded within 1.22 times the sum of their covalent radii plus 0.1 Å, and hollows of different stacking aren't told apart. Wavenumbers are with the slab held still, so by the reduced mass the stretch of a bond to one of its atoms is too low, by up to about half where that atom is much the lighter.", "search": "The learned potential PET-MAD relaxed 40 starts, which were made by bringing the free molecule down onto the face, so a form that lies behind a barrier isn't among them. It then tried 16 changes to the lowest. Another learned potential relaxed 96 more starts. DFT relaxed 5 of the proposed structures.", "known_errors": ["Against 9 binding energies of H, O and small molecules on Ru, Rh and Ir, derived from measurements, the mean absolute error was 0.33 eV (29% of the mean size) in rev-vdW-DF2, 0.49 (43%) in r²SCAN+rVV10, 0.33 (29%) in optB88-vdW and 0.29 (25%) in RPBE. In rev-vdW-DF2, all of them were too strong. RPBE's error is mostly that of NH₃ and two alkanes, which it binds too weakly or not at all. In rev-vdW-DF2, 7 differences between them of over 0.2 eV (0.61 on average) were 25% off, and 100% had the right sign. So rev-vdW-DF2 missed our pass mark (0.2 eV and 25%, with differences under 50% off and 85% right in sign). Trends between faces are barely tested. No measured case had a halogen, a precursor or a large ligand, or was on Mo or a compound.", "A random 75 early fragments were searched again, about three times as hard and from another seed. In rev-vdW-DF2 that found a state over 0.1 eV lower (3% of a mean formation energy) in 6 of them, by at most 0.8 eV. The larger ones among them had had about 50 to 65 starts on PET-MAD, where later ones have 112."], "first_starts_that_became_something_else_on_PET-MAD": {"SiH2* + H* + I*": 7, "SiH3* + I*": 4, "SiH2I* + H*": 1}, "adsorption_energy_eV": {"reaction": "SiH3I(g) → SiH3I*", "rev-vdW-DF2": -0.37, "r²SCAN+rVV10": -0.36, "optB88-vdW": -0.44, "RPBE": 0.16, "range": "0.60 eV, 180% of their mean size (0.08 eV without RPBE)", "signs": "differ, but only by RPBE's"}, "formation_energy_eV": {"reaction": "SiH4(g) + HI(g) → SiH3I* + H2(g)", "rev-vdW-DF2": -1.02, "r²SCAN+rVV10": -1.05, "optB88-vdW": -1.11, "RPBE": -0.46, "range": "0.65 eV, 71% of their mean size (0.09 eV without RPBE)", "signs": "agree"}, "desorption": {"about": "Whole, by detailed balance with an ideal gas, assuming that every collision sticks with no barrier, on 15 sites a nm². It may react sooner. The adsorbate's atoms vibrate harmonically on a rigid slab, with imaginary modes and those under 50 cm⁻¹ raised to that, which understates the entropy of what is loosely bound.", "°C": [200, 300, 400], "rev-vdW-DF2_zero_point_change_on_adsorbing_eV": 0.02, "free_energy_of_adsorption_at_10_Pa_eV": {"rev-vdW-DF2": [0.77, 0.99, 1.21], "r²SCAN+rVV10": [0.78, 1.0, 1.22], "optB88-vdW": [0.69, 0.92, 1.14]}, "log10_rate_constant_per_s": {"rev-vdW-DF2": [12.0, 12.5, 12.8], "r²SCAN+rVV10": [12.1, 12.6, 12.9], "optB88-vdW": [11.2, 11.8, 12.2], "range": [0.9, 0.8, 0.7]}, "unbound_at_this_structure_or_too_weakly_bound_for_a_rate_in": ["RPBE"]}, "in_rev-vdW-DF2": {"bonded": "no bond to the slab", "bonds_to_the_slab_Å": "none, and the nearest contact is 3.33 Å", "own_bonds_Å": {"Si1–H2": 1.49, "Si1–H3": 1.49, "Si1–H4": 1.49, "Si1–I5": 2.47}, "bader_charge_e": -0.01, "bader_charges_e": {"Si1": 2.47, "H2": -0.65, "H3": -0.64, "H4": -0.64, "I5": -0.54}, "work_function_eV": {"clean": 4.68, "with_it": 4.54}, "largest_move_of_a_slab_atom_Å": 0.03, "wavenumbers_cm-1": "11 21 29 35 60 107 337 558 566 859 898 908 2155 2177 2185", "structure_Å": "Si1 0.00 0.00 3.29; H2 -0.79 1.03 2.56; H3 1.35 -0.15 2.69; H4 0.09 0.32 4.74; I5 -1.19 -2.15 3.07"}, "doubts": ["Some of these results are doubtful; see the notes after them."], "notes_on_the_results": {"doubts": ["It has a pose 0.11 eV lower in rev-vdW-DF2 that counts as broken, though its Si–H distance is only 2.04 Å, so its energy depends on where a bond is taken to end.", "In DFT 4 of its 5 starts didn't stay whole, and the lowest of those became SiH2* + H* + I*, so this minimum may be a high and short-lived one, whose energy is no guide to how strongly the face binds it."]}, "run_times": ["a search for a fragment's poses with the learned potential PET-MAD (77 atoms): 304 s on 16 vCPUs (AMD EPYC).", "relaxations with a learned potential, and not DFT (77 atoms): 4 s on one shared H100.", "rev-vdW-DF2 relaxation of a slab, 6 runs (72 to 77 atoms): 25 to 299 s each on 16 vCPUs (AMD EPYC).", "rev-vdW-DF2 single point on a slab, with a search for lower electronic states, 3 runs (72 to 77 atoms): 14 to 294 s each on 16 vCPUs (AMD EPYC).", "r²SCAN+rVV10 single point on a slab, with a search for lower electronic states, 2 runs (72 to 77 atoms): 85 to 155 s each on 16 vCPUs (AMD EPYC).", "optB88-vdW single point on a slab, with a search for lower electronic states, 2 runs (72 to 77 atoms): 27 to 59 s each on 16 vCPUs (AMD EPYC).", "RPBE single point on a slab, with a search for lower electronic states, 2 runs (72 to 77 atoms): 19 to 80 s each on 16 vCPUs (AMD EPYC).", "rev-vdW-DF2 force constants of an adsorbate by finite differences in the DFT code (77 atoms): 392 s on 16 vCPUs (AMD EPYC)."]}